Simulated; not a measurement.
{"formula": "BaV2As2", "space_group": "I4/mmm", "property": "relaxed structure and formation energy", "method": {"name": "r²SCAN", "program": "dft", "known_error": "On magnetic metals in our tests, it missed measured formation enthalpies by 0.08 eV per atom and volumes by 2% on average. Its competing phases and elements may have used any of our builds. Put on one zero, their energies agreed within 0.13 meV per atom in nine of ten, but about one magnetic run in fifty ended in another state."}, "notes": ["A learned potential took the relaxation's first steps, and DFT finished it. No distortion of lower symmetry was looked for, except any that an order of spins or orbitals brings, so the crystal may be unstable against one.", "The hull is built from a list of measured and predicted phases of these elements, in the same method. Most of those were relaxed by a learned potential and then loosely by DFT, which in a few left the potential's cell as it was.", "In our tests the cohesive energies of 22 transition metals missed by 0.4 eV per atom on average, and a compound carries its elements' errors in proportion.", "The states at the Fermi level are averaged over about 0.1 eV.", "The formation energy is relative to bcc Ba, bcc V and black As (not its usual form).", "Our list of phases has no other structure of this formula, so none was compared.", "r²SCAN's large moments on V made several metals' volumes over 5% too large in our tests."], "caution": "Some of these results are doubtful; see the notes after them.", "structure": {"cell": {"a": 3.998, "c": 13.9}, "sites": [["Ba", "2a", 0, 0, 0], ["V", "4d", 0, 0.5, 0.25], ["As", "4e", 0, 0, 0.3608]], "relaxed_in": "r²SCAN", "before_relaxation": {"source": "a calculated one from the Alexandria database", "space_group": "I4/mmm", "cell": {"a": 3.91, "c": 14.083}, "sites": [["Ba", "2a", 0, 0, 0], ["V", "4d", 0, 0.5, 0.25], ["As", "4e", 0, 0, 0.3622]]}}, "values": {"formation_energy_eV_per_atom": -0.88, "energy_above_hull_meV_per_atom": 0, "cohesive_energy_eV_per_atom": 4.3, "band_gap_eV": 0.0, "states_at_fermi_level_per_eV_per_atom": 0.42, "unenhanced_sommerfeld_coefficient_mJ_per_K2_per_mol_of_atoms": 0.98, "density_g_per_cm3": 5.81, "volume_Å3_per_atom": 22.22, "magnetic_order": "antiferromagnetic", "kind_of_order_is_decided_in_this_method": true, "net_moment_μB_per_formula_unit": 0.0, "dimensions_of_bonding": 3, "is_polar": false, "nearest_neighbours_Å": {"V–As": 2.52, "Ba–As": 3.43}, "neighbours": {"Ba": "8 As at 3.43 Å [BaAs₈ cube]", "V": "4 As at 2.52 Å and 4 V at 2.83 Å [VAs₄ tetrahedron, angles 105 to 112°]", "As": "4 V at 2.52 Å and 4 Ba at 3.43 Å"}, "shortest_distances_of_other_pairs_Å": {"Ba–Ba": 4.0}, "lowest_mixture_of_other_formulas": [{"formula": "V4As3", "space_group": "C2/m", "share_of_atoms": 0.448, "formation_energy_eV_per_atom": -0.629, "structure_is_from": "the Materials Project"}, {"formula": "Ba5As4", "space_group": "Cmce", "share_of_atoms": 0.36, "formation_energy_eV_per_atom": -1.357, "structure_is_by_analogy": true}, {"formula": "V3As", "space_group": "Pm-3n", "share_of_atoms": 0.192, "formation_energy_eV_per_atom": -0.527, "structure_is_from": "the Materials Project"}], "energy_above_that_mixture_meV_per_atom": -8}, "notes_on_the_results": {"notes": ["Through its 8 As, Ba shares faces with 4 Ba, edges with 4 Ba and 8 V, and corners with 16 V. Through its 4 As, V shares edges with 4 Ba and 4 V, and corners with 8 Ba and 4 V (V–As–V 105°).", "Only some starts reach its moments, and DFT often gives such a metal moments that the real one lacks, so this one's may not be real."]}, "run_times": {"relaxation_and_ground_state": ["The learned potential PET-OMat, first guess at the structure, which DFT may not use (5 atoms): 12 s on 4 vCPUs (AMD EPYC).", "r²SCAN single point, 22 runs: from 5 s (5 atoms, 392 k-points, light settings) to 26 s (5 atoms, 800 k-points, spin-polarised) on 4 vCPUs (AMD EPYC), summing to 4.4 min.", "r²SCAN single point, 6 runs (spin-polarised): from 9 s (10 atoms, 288 k-points, light settings) to 38 s (20 atoms, 256 k-points) on 16 vCPUs (AMD EPYC), summing to 98 s.", "r²SCAN relaxation, 2 runs (5 atoms, 400 k-points, spin-polarised, 5 steps): 22 s each on 4 vCPUs (AMD EPYC).", "r²SCAN relaxation, 5 runs (spin-polarised): from 10 s (5 atoms, 400 k-points, 5 steps) to 31 s (20 atoms, 100 k-points, 7 steps) on 16 vCPUs (AMD EPYC), summing to 96 s.", "r²SCAN single point with band energies (10 atoms, 512 k-points, bands at 123 k-points, spin-polarised): 25 s on 16 vCPUs (AMD EPYC).", "Together these used 80 vCPU-minutes."]}}